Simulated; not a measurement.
{"title": "Ligand's removal by adsorbed hydrogen, on bare Ru(0001): first C₂H₆ dissociates at a bond to H; and in this step the two parts join again and leave", "sort": "ligand's removal by adsorbed hydrogen", "process": "Steps of this sort occur in the reducing step of a metal's deposition. These molecules and this surface are one of many combinations that were calculated for comparison, and need not be a working process.", "equation": "Et* + H* → C₂H₆", "notation": "A star marks what is bound to the surface.", "surface": "bare Ru(0001), carrying the product of C₂H₆ → Et* + H*", "molecules": ["C₂H₆, ethane"], "series": [{"series": "on several surfaces: first C₂H₆ dissociates at a bond to H; and in this step the two parts join again and leave", "what_changes": "the surface", "here": "bare Ru(0001)"}, {"series": "on bare Ru(0001): first HL dissociates at a bond to H; and in this step the two parts join again and leave", "what_changes": "the ligand L", "here": "Et"}], "method": {"slab": "The slab was cut from the bulk crystal, with 4 atomic layers. The lowest 2 are held at the bulk's places. The cell has r²SCAN+rVV10's own lattice constants. For this record DFT relaxed all but the 32 held atoms of the slab's 72 (Ru₆₄C₂H₆), in a periodic cell of 10.79 by 10.79 Å at 120° (1.01 nm²) that is 22.5 Å high.", "dft": "Plane-wave PAW DFT in our DFT code, with a cutoff of 510 eV (around which the plane waves fade out), a 3×3 mesh of k-points shifted from Γ by 0.5 and 0.5 of a step, Gaussian smearing of 0.2 eV and a dipole correction. Each gas is one molecule in a box, at the same cutoff. Structures were converged on r²SCAN+rVV10's own forces, to 0.03 eV/Å unless a doubt says otherwise, by our optimiser, in which a learned potential only chooses the next point. Each energy is then a single point with a search for lower electronic states, magnetic ones included. The values in rev-vdW-DF2 and RPBE are such single points on r²SCAN+rVV10's structures, and not those methods' own minima or saddles. RPBE has no dispersion term, so can put a state that dispersion binds, as it does a large adsorbed molecule, far too high. The values on a finer k-mesh are single points on the same structures. VASP 6.6.1 repeated r²SCAN+rVV10's single points, with its own PAW datasets and a cutoff of 600 eV.", "search": "Paths were searched with the potential PET-MAD (PET-MAD-S 1.6, learned from r²SCAN without spin), with D3(BJ) added. From 1 choice of reacting atoms it relaxed 191 poses with the bonds half made, tried to climb from 3 of them to saddles, and drove the bonds from 20 other starts, and found 23 paths, repeats included. A second learned potential made 117 further searches for saddles. The path that is given began as the second potential's proposal. 5 of the lowest paths were then tried in DFT. The record gives one that runs downhill from the gas if there is one, and otherwise the lowest, preferring those without side reactions. Each saddle has a negative curvature in DFT, and was followed down on both sides. A lower path, or another reaction altogether, may exist.", "zero_point_terms": "They are harmonic, from the vibrations of 13 atoms at and around the reacting bonds, with all the others held. Each is for r²SCAN+rVV10's own states, and needn't suit a method whose value is between others.", "warnings": "The optimiser's points go through the program's interface for dynamics, which can warn of a trajectory's energy whenever the search jumps to an unrelated structure. A real change of electronic state at a given structure shows against its single point, and is then listed as a doubt."}, "known_errors": ["Too few measurements were found to check this sort of step. Against the barrier to H₂'s desorption from Cu(111), derived from experiments, r²SCAN+rVV10 was 0.10 eV too high (11% of its size). On the same structures the error was 0.01 eV (1%) in rev-vdW-DF2, 0.01 eV (1%) in RPBE.", "In 97 random steps of this kind, searched with one potential, a second search with twice the tries found a path more than 0.1 eV lower, or one with no barrier, in 16, where barriers averaged 0.9 eV. Three slower ones hadn't ended, and neither search can find a mechanism that wasn't among its routes.", "On our structures, mostly of non-metals, VASP's single points repeated 133 of r²SCAN+rVV10's barriers to 0.008 eV on average (1% of their mean size), and 159 reaction energies to 0.012 eV (1%). A finer k-mesh moved such values by under 0.01 eV on average (under 1%), and by 0.17 eV at most.", "Energies are electronic ones, extrapolated to no smearing, with no zero-point, thermal or entropy terms and no spin–orbit coupling. They hold for this slab and coverage, and the slab's size wasn't varied for this case."], "reacting_bonds": {"site_and_mechanism": "from neighbouring sites", "bonds_to_form": ["H67–C65"], "bonds_free_to_break_or_stay": ["H67–Ru51", "H67–Ru52", "H67–Ru56", "C65–Ru53", "C65–Ru56", "C65–Ru57"]}, "outcome": "One saddle was found on the path.", "values": [{"quantity": "barrier", "definition": "The energy of the saddle less that of the surface before the step. The path itself starts 0.05 eV above the latter, and no barrier between those two was calculated.", "eV": {"r²SCAN+rVV10": 0.96, "rev-vdW-DF2": 0.87, "RPBE": 0.76, "r²SCAN+rVV10 on a finer k-mesh": 0.96, "r²SCAN+rVV10 in VASP": 0.96}, "agreement": "The slab's 2 methods with dispersion span 0.09 eV, or 9% of r²SCAN+rVV10's value.", "zero_point_term_to_add_eV": {"r²SCAN+rVV10": -0.01}}, {"quantity": "reverse barrier", "definition": "The energy of the saddle less that of the path's end.", "eV": {"r²SCAN+rVV10": 0.6, "rev-vdW-DF2": 0.6, "RPBE": 0.83, "r²SCAN+rVV10 on a finer k-mesh": 0.6, "r²SCAN+rVV10 in VASP": 0.6}, "agreement": "The slab's 2 methods with dispersion span 0.00 eV, or 0% of r²SCAN+rVV10's value.", "zero_point_term_to_add_eV": {"r²SCAN+rVV10": -0.15}}, {"quantity": "reaction energy", "definition": "The energy of the products apart less that of the surface before the step. It's negative where the step releases energy. The surface after was relaxed from this path's end, and may not be in its lowest form.", "eV": {"r²SCAN+rVV10": 0.73, "rev-vdW-DF2": 0.52, "RPBE": -0.42, "r²SCAN+rVV10 on a finer k-mesh": 0.73, "r²SCAN+rVV10 in VASP": 0.75}, "agreement": "The slab's 2 methods with dispersion agree on the sign, and span 0.21 eV, or 29% of r²SCAN+rVV10's value. RPBE, without dispersion, has the opposite sign to r²SCAN+rVV10.", "zero_point_term_to_add_eV": {"r²SCAN+rVV10": 0.15}}, {"quantity": "reaction energy before anything leaves", "definition": "The energy of the path's end less that of the surface before the step.", "eV": {"r²SCAN+rVV10": 0.36, "rev-vdW-DF2": 0.27, "RPBE": -0.07, "r²SCAN+rVV10 on a finer k-mesh": 0.35, "r²SCAN+rVV10 in VASP": 0.36}, "agreement": "The slab's 2 methods with dispersion agree on the sign, and span 0.09 eV, or 25% of r²SCAN+rVV10's value. RPBE, without dispersion, has the opposite sign to r²SCAN+rVV10.", "zero_point_term_to_add_eV": {"r²SCAN+rVV10": 0.14}}, {"quantity": "desorption energy of what leaves", "definition": "The energy of the products apart less that of the path's end. It includes the surface's relaxation afterwards, and no barrier to it was searched for.", "eV": {"r²SCAN+rVV10": 0.38, "rev-vdW-DF2": 0.25, "RPBE": -0.35, "r²SCAN+rVV10 on a finer k-mesh": 0.38, "r²SCAN+rVV10 in VASP": 0.39}, "agreement": "The slab's 2 methods with dispersion agree on the sign, and span 0.13 eV, or 34% of r²SCAN+rVV10's value. RPBE, without dispersion, has the opposite sign to r²SCAN+rVV10.", "zero_point_term_to_add_eV": {"r²SCAN+rVV10": 0.01}}], "rate_constants": {"about": "log₁₀ of rates in s⁻¹ over one saddle at one site, by harmonic transition-state theory. Each takes its method's energies, and r²SCAN+rVV10's quantum vibrations of the atoms that the zero-point terms cover, with those under 50 cm⁻¹ raised to that. The spread is that of the methods with dispersion. It isn't the whole error, since tunnelling, other paths, anharmonic motion and the other atoms' entropy are left out. None is given where a barrier is too low for the theory, or from a molecule that the method binds by under 3kT. They haven't been checked against measurements, and aren't rates of growth or etching.", "tables": [{"of": "From the surface before the step over the saddle.", "rates": [{"celsius": 100, "log10_per_second": {"r²SCAN+rVV10": 0.7, "rev-vdW-DF2": 1.8, "RPBE": 3.4}, "spread_in_decades": 1.1}, {"celsius": 200, "log10_per_second": {"r²SCAN+rVV10": 3.6, "rev-vdW-DF2": 4.4, "RPBE": 5.7}, "spread_in_decades": 0.8}, {"celsius": 300, "log10_per_second": {"r²SCAN+rVV10": 5.4, "rev-vdW-DF2": 6.2, "RPBE": 7.2}, "spread_in_decades": 0.8}, {"celsius": 400, "log10_per_second": {"r²SCAN+rVV10": 6.7, "rev-vdW-DF2": 7.4, "RPBE": 8.2}, "spread_in_decades": 0.7}]}, {"of": "Backwards from the path's end over the saddle. The molecule can desorb instead, so this doesn't rank gases by how readily they react.", "rates": [{"celsius": 100, "log10_per_second": {"r²SCAN+rVV10": 6.1, "rev-vdW-DF2": 6.1, "RPBE": null}, "spread_in_decades": 0.0}, {"celsius": 200, "log10_per_second": {"r²SCAN+rVV10": 7.4, "rev-vdW-DF2": 7.4, "RPBE": null}, "spread_in_decades": 0.0}, {"celsius": 300, "log10_per_second": {"r²SCAN+rVV10": 8.3, "rev-vdW-DF2": 8.3, "RPBE": null}, "spread_in_decades": 0.0}, {"celsius": 400, "log10_per_second": {"r²SCAN+rVV10": 8.9, "rev-vdW-DF2": 8.9, "RPBE": null}, "spread_in_decades": 0.0}]}]}, "notes": ["A separate search over sites and conformers found no product of this equation alone that lies more than 0.05 eV below this path's."], "states": {"about": "All of these are r²SCAN+rVV10's, unless a key names another method. An atom's number is its place in the cell, and a bonded neighbour is any atom within about 1.3 times the sum of the covalent radii, which at a saddle can be a mere contact. Energies count from the surface before the step, with any arriving gas far away. An imaginary wavenumber is from DFT's curvature along a direction that the optimiser's model gave, so its size is a lower limit. Where a molecule has no bound empty level, its LUMO is a state of its box. A d band's centre is taken from 10 eV below the Fermi level to 5 eV above. The dipole is the whole cell's, and is positive where its positive end is on top.", "in_order": [{"state": "the surface before the step", "is": "a minimum", "energy_eV": 0.0, "lengths_Å": {"H67–C65": 2.77, "H67–Ru51": 1.86, "H67–Ru52": 1.91, "H67–Ru56": 1.89, "C65–Ru53": 2.41, "C65–Ru56": 2.16, "C65–Ru57": 2.33}, "bonded_neighbours_Å": {"Ru51": "H67 1.86, 9 Ru at 2.58 to 2.80", "Ru52": "H67 1.91, 9 Ru at 2.57 to 2.76", "Ru53": "H69 1.97, C65 2.41, 9 Ru at 2.58 to 2.74", "Ru56": "H67 1.89, C65 2.16, 9 Ru at 2.62 to 2.80", "Ru57": "H68 1.90, C65 2.33, 9 Ru at 2.59 to 2.74", "C65": "H69 1.15, H68 1.16, C66 1.54, Ru56 2.16, Ru57 2.33, Ru53 2.41", "H67": "Ru51 1.86, Ru56 1.89, Ru52 1.91"}, "bader_charges_e": {"Ru51": 0.02, "Ru52": 0.03, "Ru53": 0.05, "Ru56": 0.19, "Ru57": 0.06, "C65": -0.3, "H67": -0.29}, "work_function_eV": 4.61, "d_band_centres_from_the_fermi_level_eV": {"Ru51": -1.72, "Ru52": -1.72, "Ru53": -1.78, "Ru56": -1.81, "Ru57": -1.81}, "dipole_e_Å": 0.32}, {"state": "the path's start", "is": "a minimum", "energy_eV": 0.05, "lengths_Å": {"H67–C65": 2.82, "H67–Ru51": 1.88, "H67–Ru52": 3.27, "H67–Ru56": 1.85, "C65–Ru53": 3.18, "C65–Ru56": 2.17, "C65–Ru57": 2.35}, "other_bonds_since_the_reactants": "Ru55–H67 formed, and Ru53–H69 parted"}, {"state": "the saddle", "is": "a saddle", "energy_eV": 0.96, "lengths_Å": {"H67–C65": 1.57, "H67–Ru51": 2.16, "H67–Ru52": 3.07, "H67–Ru56": 1.68, "C65–Ru53": 3.66, "C65–Ru56": 2.28, "C65–Ru57": 3.53}, "angles_deg": {"Ru51–H67–C65": 160, "Ru52–H67–C65": 102, "Ru56–H67–C65": 89, "Ru53–C65–H67": 86, "Ru56–C65–H67": 47, "Ru57–C65–H67": 97}, "imaginary_wavenumber_per_cm": 972, "bonded_neighbours_Å": {"Ru51": "9 Ru at 2.56 to 2.74", "Ru52": "9 Ru at 2.55 to 2.74", "Ru53": "9 Ru at 2.55 to 2.72", "Ru56": "H67 1.68, C65 2.28, 9 Ru at 2.64 to 2.75", "Ru57": "9 Ru at 2.55 to 2.72", "C65": "H69 1.09, H68 1.09, C66 1.51, Ru56 2.28", "H67": "Ru56 1.68"}, "bader_charges_e": {"Ru51": -0.03, "Ru52": -0.05, "Ru53": -0.06, "Ru56": 0.09, "Ru57": -0.06, "C65": -0.16, "H67": -0.06}, "work_function_eV": 4.61, "dipole_e_Å": 0.32, "other_bonds_since_the_reactants": "Ru53–H69 and Ru57–H68 parted"}, {"state": "the path's end", "is": "a minimum", "energy_eV": 0.36, "lengths_Å": {"H67–C65": 1.11, "H67–Ru51": 3.37, "H67–Ru52": 3.57, "H67–Ru56": 2.22, "C65–Ru53": 4.24, "C65–Ru56": 3.14, "C65–Ru57": 3.84}, "bonded_neighbours_Å": {"Ru51": "9 Ru at 2.57 to 2.71", "Ru52": "9 Ru at 2.56 to 2.71", "Ru53": "9 Ru at 2.57 to 2.71", "Ru56": "9 Ru at 2.58 to 2.72", "Ru57": "9 Ru at 2.56 to 2.72", "C65": "H68 1.09, H69 1.09, H67 1.11, C66 1.51", "H67": "C65 1.11"}, "bader_charges_e": {"Ru51": -0.07, "Ru52": -0.07, "Ru53": -0.07, "Ru56": -0.02, "Ru57": -0.06, "C65": 0.04, "H67": -0.06}, "work_function_eV": 4.6, "dipole_e_Å": 0.32, "other_bonds_since_the_reactants": "Ru53–H69 and Ru57–H68 parted"}, {"state": "the surface after the step", "is": "a minimum", "bonded_neighbours_Å": {"Ru51": "9 Ru at 2.57 to 2.70", "Ru52": "9 Ru at 2.57 to 2.70", "Ru53": "9 Ru at 2.57 to 2.70", "Ru56": "9 Ru at 2.57 to 2.70", "Ru57": "9 Ru at 2.57 to 2.70"}, "bader_charges_e": {"Ru51": -0.06, "Ru52": -0.06, "Ru53": -0.06, "Ru56": -0.06, "Ru57": -0.06}, "work_function_eV": 5.15, "dipole_e_Å": 0.02}, {"state": "the leaving gas", "is": "a molecule of C₂H₆", "lengths_Å": {"H67–C65": 1.09}, "bonded_neighbours_Å": {"C65": "H69 1.09, H67 1.09, H68 1.09, C66 1.52", "H67": "C65 1.09"}, "bader_charges_e": {"C65": 0.06, "H67": -0.02}, "homo_lumo_gap_eV": {"r²SCAN+rVV10": 8.37}}]}, "structures": {"about": "Positions in Å of the reacting groups and the atoms that hold them, with the vacuum along +z. The slab is periodic in its plane, so two bonded atoms may be printed a cell apart. The minima and saddles are r²SCAN+rVV10's.", "the path's start": "Ru51 -1.38 5.44 12.32; Ru52 -2.71 7.79 12.30; Ru53 -1.39 10.14 12.28; Ru55 1.36 5.42 12.31; Ru56 0.03 7.85 12.41; Ru57 1.34 10.11 12.33; C65 0.77 8.82 14.20; C66 1.86 8.05 14.94; H67 -0.03 6.26 13.36; H68 1.10 9.93 14.21; H69 -0.13 8.90 14.82; H70 2.25 8.61 15.80; H71 2.80 7.86 14.35; H72 1.51 7.07 15.27", "the saddle": "Ru51 -1.36 5.42 12.31; Ru52 -2.73 7.79 12.29; Ru53 -1.37 10.14 12.30; Ru55 1.36 5.41 12.30; Ru56 0.00 7.80 12.38; Ru57 1.36 10.15 12.29; C65 0.17 7.80 14.65; C66 1.53 7.40 15.18; H67 -0.19 6.68 13.62; H68 0.02 8.89 14.68; H69 -0.63 7.36 15.24; H70 1.65 7.68 16.23; H71 2.35 7.91 14.64; H72 1.71 6.32 15.10", "the path's end": "Ru51 -1.35 5.44 12.30; Ru52 -2.71 7.79 12.30; Ru53 -1.36 10.13 12.30; Ru55 1.35 5.43 12.30; Ru56 -0.01 7.79 12.32; Ru57 1.35 10.15 12.30; C65 0.61 7.99 15.39; C66 2.07 7.58 15.41; H67 0.07 7.53 14.53; H68 0.47 9.07 15.33; H69 0.07 7.62 16.27; H70 2.57 7.96 16.30; H71 2.62 8.03 14.56; H72 2.20 6.50 15.37"}, "run_times": ["search for the lowest product with the learned potential PET-MAD and D3(BJ), 2 runs (72 atoms): 66 to 280 s each on 16 vCPUs (AMD EPYC).", "first guesses at the step's saddles with the learned potential PET-MAD and D3(BJ), 2 runs (72 atoms): 167 to 272 s each on 16 vCPUs (AMD EPYC, Intel Xeon).", "relaxations with a learned potential, and not DFT, 2 runs (64 to 72 atoms): 4 to 31 s each on one shared H100.", "checks of the proposed structures with the learned potential PET-MAD and D3(BJ), 3 runs (72 atoms): 14 to 64 s each on 8 vCPUs (AMD EPYC).", "r²SCAN+rVV10 relaxation in our DFT code, with the learned potential PET-MAD choosing the steps, 9 runs (64 to 72 atoms): 63 to 284 s each on 16 vCPUs (AMD EPYC, Intel Xeon).", "r²SCAN+rVV10 single point in our DFT code, with a search for lower electronic states, 12 runs (64 to 72 atoms): 371 to 924 s each on 16 vCPUs (AMD EPYC, Intel Xeon).", "r²SCAN+rVV10 relaxation of a molecule in our DFT code, with the learned potential PET-MAD choosing the steps, 2 runs (8 atoms): 16 to 53 s each on 8 vCPUs (AMD EPYC, Intel Xeon).", "r²SCAN+rVV10 single point of a molecule in our DFT code, with a search for lower electronic states, 3 runs (8 atoms): 13 to 47 s each on 8 vCPUs (AMD EPYC, Intel Xeon).", "search for the step's paths with the learned potential PET-MAD and D3(BJ) (72 atoms): 580 s on 16 vCPUs (Intel Xeon).", "searches for saddles and their ends with a learned potential, and not DFT, 3 runs (72 atoms): 6 to 62 s each on one shared H100.", "r²SCAN+rVV10 search for saddles and their ends in our DFT code, with the learned potential PET-MAD choosing the steps (72 atoms): 2,930 s on 16 vCPUs (AMD EPYC).", "rev-vdW-DF2 single point of a molecule in our DFT code, with a search for lower electronic states (8 atoms): 18 s on 8 vCPUs (AMD EPYC).", "RPBE single point of a molecule in our DFT code, with a search for lower electronic states (8 atoms): 12 s on 8 vCPUs (AMD EPYC).", "rev-vdW-DF2 single point in our DFT code, with a search for lower electronic states (72 atoms): 215 s on 16 vCPUs (AMD EPYC).", "RPBE single point in our DFT code, with a search for lower electronic states (72 atoms): 247 s on 16 vCPUs (AMD EPYC).", "r²SCAN+rVV10 single point in our DFT code, with a search for lower electronic states (72 atoms): 1,062 s on 32 vCPUs (Intel Xeon).", "rev-vdW-DF2 single points on 3 structures in our DFT code, with a search for lower electronic states (72 atoms): 1,710 s on 16 vCPUs (AMD EPYC).", "RPBE single points on 3 structures in our DFT code, with a search for lower electronic states (72 atoms): 8,897 s on 16 vCPUs (Intel Xeon).", "r²SCAN+rVV10 single points on 3 structures in our DFT code, with a search for lower electronic states (72 atoms): 1,741 s on 32 vCPUs (AMD EPYC).", "r²SCAN+rVV10 force constants by finite differences in our DFT code, 4 runs (64 to 72 atoms): 712 to 7,115 s each on 16 vCPUs (AMD EPYC, Intel Xeon).", "r²SCAN+rVV10 force constants by finite differences in our DFT code (8 atoms): 267 s on 8 vCPUs (Intel Xeon)."]}